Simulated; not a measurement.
{"formula": "EuYAuTe3", "space_group": "Cmcm", "property": "electric field gradients and quadrupole couplings", "method": {"name": "r²SCAN+rVV10", "program": "dft", "known_error": "These runs use the DFT code's usual PAW data, as the ground state did."}, "notes": ["The gradients are for atoms at rest. Vzz is the tensor's principal value of largest size. A coupling is the size of eQVzz/h, for the isotope's tabulated quadrupole moment Q (Stone, IAEA, INDC(NDS)-0833, 2021). A site's number counts its element's sites in the structure's order.", "Spin–orbit coupling is left out, which can move the gradients at and beside Eu, Au and Te. In our tests it moved some heavy elements' by next to nothing, and Bi's in Bi₂Se₃ by over half.", "We haven't compared a gradient at Eu with measurement, so the known error doesn't cover it.", "The gradients are those of the magnetic state, whose order, uneven filling of the orbitals or slight distortion can give a site a gradient or an asymmetry that the structure's symmetry forbids. Where it makes a site's atoms differ, the largest is given. An NQR line leaves out the hyperfine field of that order, which would split it.", "The remaining notes are on the crystal's structure and ground state.", "r²SCAN can make the volume of a compound of divalent Eu 5% too small.", "r²SCAN puts europium's filled 4f states too high, so the real gap may be much wider than r²SCAN's.", "The ground state's two gaps alone don't show whether spin–orbit coupling has inverted the bands.", "With spin–orbit coupling a gap in r²SCAN+rVV10 is usually too narrow, unless the bands are inverted, so it needn't be nearer the real one than the gap without.", "r²SCAN+rVV10 can choose the wrong magnetic order, or give one to a crystal that really has none."], "caution": "Some of these results are doubtful; see the notes after them.", "values": {"sites": {"Eu": {"Vzz_1e21_V_per_m2": -4.49, "asymmetry": 0.14, "isotope": "151Eu", "quadrupole_coupling_size_MHz": 98.1, "highest_NQR_line_MHz": 29.3}, "Y": {"Vzz_1e21_V_per_m2": 2.28, "asymmetry": 0.99}, "Au": {"Vzz_1e21_V_per_m2": 6.35, "asymmetry": 0.61, "Vzz_axis": "along a", "isotope": "197Au", "quadrupole_coupling_size_MHz": 84.0, "highest_NQR_line_MHz": 44.5}, "Te1": {"Vzz_1e21_V_per_m2": -19.0, "asymmetry": 0.09}, "Te2": {"Vzz_1e21_V_per_m2": 26.5, "asymmetry": 0.1}}}, "structure": {"cell": {"a": 4.321, "b": 14.478, "c": 11.292}, "sites": [["Eu", "4c", 0, 0.2342, 0.25], ["Y", "4a", 0, 0, 0], ["Au", "4c", 0, 0.5323, 0.25], ["Te", "4c", 0, 0.9085, 0.25], ["Te", "8f", 0, 0.3536, 0.5559]], "relaxed_in": "r²SCAN+rVV10", "starting_structure": "a calculated one from the Alexandria database"}, "ground_state": {"method": "r²SCAN+rVV10", "program": "dft", "energy_above_hull_meV_per_atom": 14, "magnetic_order": "ferromagnetic", "kind_of_order_is_decided_in_this_method": false}, "notes_on_the_results": {"notes": ["By Löwdin's projections in the DFT code, Au's d orbitals hold 9.75 electrons, and dxy + dx²−y² − (dxz + dyz)/2 − dz² is −0.01, with z along the axis of Vzz. These counts move charge from anions to cations, so they compare only between sites with like neighbours, and to about 0.03 electron. A positive imbalance makes Vzz more positive, but uneven p orbitals, which aren't counted, often outweigh it.", "The gradient at Au is less sure than the known error says. Those of linear gold(I) were 11 to 38% too small, and those of square-planar gold(III) up to 1.9 mm/s off, most of all where the measured one is near zero.", "Where the asymmetry is near 1, Vzz's sign and axis say little.", "The remaining notes are on the crystal's structure and ground state.", "The magnetic order is undecided, since the lowest states are too close to rank with confidence.", "The gap depends on the order: in r²SCAN+rVV10 and on the same k-points, another state, with opposed spins and no net moment, has a gap that is 0.13 eV wider."]}, "run_times": {"this_property": ["r²SCAN+rVV10 single point with electric field gradients (12 atoms, 120 k-points, spin-polarised): 89 s on 4 vCPUs (Intel Xeon).", "r²SCAN+rVV10 single point (12 atoms, 120 k-points, spin-polarised): 55 s on 16 vCPUs (Intel Xeon).", "Together these used 21 vCPU-minutes."]}}